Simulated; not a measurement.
{"formula": "Ni3Co3S8", "space_group": "R-3m", "property": "plasma frequency and Fermi velocity", "method": {"name": "r²SCAN", "program": "The DFT code and BoltzTraP2 26.3.1", "known_error": "In our tests on 28 metals, its plasma frequencies missed the measured ones by 13% in the median and were mostly too high, most of all in the magnets Fe and FeSn, at 1.7 and 2.6 times the measured."}, "notes": ["BoltzTraP2 interpolated the bands from 1834 irreducible k-points. The sums over the Fermi surface are at 300 K, without spin–orbit coupling. The plasma frequency is Drude's, unscreened. All electrons are taken to have one mean free path λ, which isn't calculated. Correlations that make electrons heavier are left out.", "These are the figures of the magnetic order that is given, and can change much with that order.", "The remaining notes are on the crystal's structure and ground state.", "Without a U, r²SCAN can turn an insulating sulfide or selenide with moments into a metal, as r²SCAN did GaV₄S₈ in our tests, though most such metals had no gap in HSE06 either.", "r²SCAN can give a metal moments that are too large, or that the real one lacks, and can choose the wrong order."], "caution": "The crystal's structure or ground state is in some doubt; see the notes after the results.", "structure": {"cell": {"a": 6.699, "c": 16.427}, "sites": [["Ni", "9d", 0.5, 0, 0.5], ["Co", "3a", 0, 0, 0], ["Co", "6c", 0, 0, 0.3732], ["S", "6c", 0, 0, 0.2418], ["S", "18h", 0.1536, 0.8464, 0.0847]], "relaxed_in": "r²SCAN", "starting_structure": "a calculated one from the Materials Project"}, "values": {"plasma_frequency_eV": 2.18, "rms_fermi_velocity_1e5_m_per_s": 2.69, "resistivity_times_mean_free_path_1e-16_ohm_m2": 30.2, "lowest_plasma_frequency_eV": 2.17, "highest_plasma_frequency_eV": 2.19, "resistivity_times_mean_free_path_along_best_axis_1e-16_ohm_m2": 29.7, "resistivity_times_mean_free_path_along_worst_axis_1e-16_ohm_m2": 30.4, "spin_polarisation_of_current_percent": -42}, "ground_state": {"method": "r²SCAN", "program": "dft", "energy_above_hull_meV_per_atom": 41, "magnetic_order": "ferrimagnetic"}, "notes_on_the_results": {"notes": ["The plasma frequency is 2.19 eV in the ab plane and 2.17 along c, with a root mean square of 2.18.", "The resistivity times λ is 30.4 × 10⁻¹⁶ Ω m² in the ab plane and 29.7 along c, with a harmonic mean of 30.2.", "The mean plasma frequency is 1.18 eV for the majority spin and 1.84 eV for the minority spin, which add in squares. In these sums the two spins have 0.11 and 0.28 states per eV and atom, with root-mean-square velocities of 2.72 and 2.67 × 10⁵ m/s. With one relaxation time, the current's spin polarisation is 42%, in favour of the minority spin.", "The remaining notes are on the crystal's structure and ground state.", "The crystal lies 41 meV per atom above another structure of this formula, one from Alexandria in space group R-3m too but with its atoms arranged differently."]}, "run_times": {"this_property": ["r²SCAN single point with band energies, 13 runs (14 atoms, 8×8×8 k-mesh, spin-polarised): from 20 s (bands at 44 k-points) to 51 s (bands at 320 k-points) on 16 vCPUs (AMD EPYC), summing to 8.0 min.", "BoltzTraP2, band interpolation and Boltzmann transport, 5 runs (14 atoms, 12 bands): from 4 s (44 irreducible k-points) to 23 s (1,834 irreducible k-points) on 4 vCPUs (AMD EPYC), summing to 44 s.", "Together these used 2.2 vCPU-hours."]}}